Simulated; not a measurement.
{"formula": "BaCaPd10", "space_group": "Pmmm", "property": "Bader charges", "method": {"name": "r²SCAN, with Bader's analysis of the density", "program": "our DFT code", "known_error": "In our tests on over 100 crystals, our DFT code's and VASP's mean charges of an element differed by 0.01 e in the median, and by about 0.3 e at most, in perchlorates, where our DFT code's match a calculation with all the electrons."}, "notes": ["A Bader charge is not an oxidation state: in a salt it's usually smaller, and in an alloy it also counts how the atoms share the space.", "Our own script averages the atoms' charges, and gives any maximum of the density on a bond between two like atoms of a non-metal or metalloid to those atoms.", "Electrons between the atoms, as in an electride, count as an atom's unless the density has a maximum there."], "values": {"mean_charges_e": {"Ba": 1.3, "Ca": 1.48, "Pd": -0.28}, "mean_basin_volumes_Å3": {"Ba": 23.3, "Ca": 13.8, "Pd": 18.6}}, "structure": {"cell": {"a": 4.41, "b": 5.397, "c": 9.383}, "sites": [["Ba", "1a", 0, 0, 0], ["Ca", "1g", 0, 0.5, 0.5], ["Pd", "1d", 0.5, 0, 0.5], ["Pd", "1f", 0.5, 0.5, 0], ["Pd", "2q", 0, 0, 0.3414], ["Pd", "2r", 0, 0.5, 0.1779], ["Pd", "4v", 0.5, 0.2521, 0.2561]], "relaxed_in": "r²SCAN", "starting_structure": "a calculated one from the Alexandria database"}, "ground_state": {"method": "r²SCAN", "program": "our DFT code", "energy_above_hull_meV_per_atom": 8, "magnetic_order": "none"}, "run_times": {"this_property": ["Our DFT code, r²SCAN single point with Bader charges (12 atoms, 392 k-points): 58 s on 4 vCPUs (AMD EPYC)."]}}